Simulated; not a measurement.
{"formula": "Ba3Zr2O6", "space_group": "I4/mmm", "property": "optical response and colour of a metal", "method": {"name": "r²SCAN", "program": "dft", "known_error": "In our tests on 21 metals, its reflectance near 633 nm missed the measured one by 4 percentage points in the median, but by 19 to 28 in copper, TiN and AuAl₂, and in an earlier test by 38 in VN."}, "notes": ["The spectrum is that of independent particles, without local fields or spin–orbit coupling. The free electrons' damping isn't calculated, but taken as 0.1 eV. The transitions between bands are smeared by 0.1 eV, and their lifetimes, which would smooth peaks and dips, are left out.", "A reflectance is a flat surface's at normal incidence, and the colour is that of its mirror reflection in daylight. They and ε are means over polarisations. The film is free-standing and has that mean ε, and the sunlight is AM1.5G. The sphere is far smaller than the wavelength, and a value for a range is a mean over photon energy. The dip is the lowest clear local minimum from 390 to 750 nm, and its place is only rough."], "caution": "Some of these results are doubtful; see the notes after them.", "structure": {"cell": {"a": 4.203, "c": 21.798}, "sites": [["Ba", "2a", 0, 0, 0], ["Ba", "4e", 0, 0, 0.185], ["Zr", "4e", 0, 0, 0.402], ["O", "4e", 0, 0, 0.3066], ["O", "8g", 0, 0.5, 0.0953]], "relaxed_in": "r²SCAN", "starting_structure": "a calculated one from the Alexandria database"}, "values": {"unscreened_plasma_energy_of_free_electrons_eV": null, "polarisation_of_plasmon_and_onset": "none, as they are those of the mean ε", "lowest_plasmon_eV": null, "interband_onset_eV": null, "reflectance_percent": {"450 nm": 12, "550 nm": 12, "633 nm": 10, "650 nm": 10}, "permittivity_at_633_nm": {"ε1": 3.5, "ε2": 1.2}, "dip_in_reflectance": {"wavelength_nm": 650, "reflectance_percent": 10}, "interband_ε2": {"0.5 eV": 6.9, "0.75 eV": 4.3, "1 eV": 4.6, "1.25 eV": 3.3, "1.5 eV": 1.8, "2 eV": 1.1, "3 eV": 1.0, "5 eV": 2.6}, "colour_CIELAB": {"L*": 41, "a*": -5, "b*": -2, "C*": 6}, "sunlight_absorbed_by_an_opaque_piece_percent": 81, "daylight_through_a_10_nm_film_percent": 85, "width_of_hyperbolic_range_eV": 0.0, "absorption_of_a_small_sphere_in_water_um2_per_um3": {"400 to 700 nm": 5.2, "700 to 1350 nm": 11}, "mean_interband_ε2_from_800_to_2500_nm": 4.0}, "ground_state": {"method": "r²SCAN", "program": "dft", "energy_above_hull_meV_per_atom": 102, "magnetic_order": "none"}, "notes_on_the_results": {"notes": ["In this method it is a semimetal, whose few free carriers depend on how the Fermi level is smeared. Their plasma energy comes out about 1.5 eV (1.8 across c and 0.1 along c), which is too rough to count as a value, and the plasmon gets none either.", "Up to 8 eV, the mean ε₂ of the transitions between bands has local peaks of 2.0 at 2.5 eV, 2.3 at 3.4 eV and 4.9 at 5.8 eV. It is already over 1 at 0.3 eV, the lowest energy that is looked at, so no onset is given. But it falls under 1 higher up. Counting only energies below 5 eV, it stays there longest from 2.79 eV, and that stretch ends at 2.99 eV.", "At 633 nm, by axis, ε is 2.3 + 1.0i across c and 5.9 + 1.6i along c. Depending on the polarisation, it reflects 6% across c and 18% along c, a contrast of 12 points.", "Between 0.5 and 5 eV, a small sphere of it in water absorbs with its most prominent peak at 1.28 eV, where its cross-section for each volume is 17 μm² per μm³ and ε is −0.71 + 3.6i for the polarisation that absorbs most. The sphere's plasmon needs ε₁ near −3.5 and a small ε₂.", "From 0.3 eV, the lowest energy that is looked at, to 0.89 eV, ε₁ is negative for one polarisation and positive for another, and that is the widest of several such stretches. But to count as hyperbolic it has to be larger in size than ε₂ in both, and no such range is 0.05 eV wide. Within that stretch it comes nearest at 0.30 eV, where ε is −19 + 25i across c and 5.9 + 0.27i along c.", "The remaining notes are on the crystal's structure and ground state.", "The ground state's bands, in r²SCAN, touch or overlap only slightly, and that functional can close a real gap."]}, "run_times": {"this_property": ["r²SCAN single point with independent-particle optics (11 atoms, 324 k-points, 82 empty bands): 25 min on 4 vCPUs (AMD EPYC)."]}}